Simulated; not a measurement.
{"formula": "SrPu(PO4)2", "space_group": "C2/m", "property": "electric field gradients and quadrupole couplings", "method": {"name": "r²SCAN+U (U = 1 eV on Pu)", "program": "dft", "known_error": "In our tests on 74 crystals, none a known magnet or with a U, 83 quadrupole couplings lay typically 10% from the measured ones, but small ones can be far off, and in four salts with nearly degenerate d orbitals Fe's Mössbauer splittings were mostly 1.6 to 3 times too large."}, "notes": ["The gradients are for atoms at rest. Vzz is the tensor's principal value of largest size. A coupling is the size of eQVzz/h, for the isotope's tabulated quadrupole moment Q (Stone, IAEA, INDC(NDS)-0833, 2021). A site's number counts its element's sites in the structure's order.", "Spin–orbit coupling is left out, which can move the gradients at and beside Pu. In our tests it moved some heavy elements' by next to nothing, and Bi's in Bi₂Se₃ by over half.", "The gradients are those of the magnetic state, whose order, uneven filling of the orbitals or slight distortion can give a site a gradient or an asymmetry that the structure's symmetry forbids. Where it makes a site's atoms differ, the largest is given. An NQR line leaves out the hyperfine field of that order, which would split it.", "The remaining notes are on the crystal's structure and ground state.", "r²SCAN+U can choose the wrong magnetic order, or give one to a crystal that really has none."], "caution": "The crystal's structure or ground state is in some doubt; see the notes after the results.", "structure": {"cell": {"a": 8.016, "b": 5.338, "c": 7.984, "beta": 91.77}, "sites": [["Sr", "2a", 0, 0, 0], ["Pu", "2c", 0, 0, 0.5], ["P", "4i", 0.3823, 0, 0.739], ["O", "4i", 0.2672, 0, 0.5791], ["O", "4i", 0.2992, 0, 0.9052], ["O", "8j", 0.008, 0.2613, 0.2758]], "relaxed_in": "r²SCAN+U (U = 1 eV on Pu)", "starting_structure": "a calculated one from the Open Quantum Materials Database"}, "values": {"sites": {"Sr": {"Vzz_1e21_V_per_m2": -9.48, "asymmetry": 0.27, "isotope": "87Sr", "quadrupole_coupling_size_MHz": 69.9, "highest_NQR_line_MHz": 11.6}, "Pu": {"Vzz_1e21_V_per_m2": null}, "P": {"Vzz_1e21_V_per_m2": -3.14, "asymmetry": 0.35}, "O1": {"Vzz_1e21_V_per_m2": 8.39, "asymmetry": 0.43, "Vzz_axis": "towards a neighbouring P", "isotope": "17O", "quadrupole_coupling_size_MHz": 5.19, "highest_NQR_line_MHz": 1.51}, "O2": {"Vzz_1e21_V_per_m2": 7.68, "asymmetry": 0.18, "Vzz_axis": "towards a neighbouring P", "isotope": "17O", "quadrupole_coupling_size_MHz": 4.76, "highest_NQR_line_MHz": 1.42}, "O3": {"Vzz_1e21_V_per_m2": 8.3, "asymmetry": 0.18, "Vzz_axis": "towards a neighbouring P", "isotope": "17O", "quadrupole_coupling_size_MHz": 5.14, "highest_NQR_line_MHz": 1.53}}}, "ground_state": {"method": "r²SCAN+U", "program": "dft", "energy_above_hull_meV_per_atom": 11, "magnetic_order": "ferromagnetic", "kind_of_order_is_decided_in_this_method": false}, "notes_on_the_results": {"notes": ["In 10²¹ V/m², Vzz comes out as −88.6 (asymmetry 0.23) at Pu. That isn't given as a value, since the f shell may be partly filled, and this calculation can't be relied on for which of its orbitals are filled.", "By Löwdin's projections, O1's p orbital along the axis of Vzz holds 1.53 electrons, and the two across it 1.74 each on average; O2's p orbital along the axis of Vzz holds 1.56 electrons, and the two across it 1.76 each on average; O3's p orbital along the axis of Vzz holds 1.53 electrons, and the two across it 1.75 each on average. These counts move charge from anions to cations, so they compare only between sites with like neighbours, and to about 0.03 electron. In our tests such counts followed large changes of a gradient, but not always those of about 10%.", "The remaining notes are on the crystal's structure and ground state.", "The ground state's moments on plutonium are the spins alone, without the orbital moments that spin–orbit coupling brings. The real moments on plutonium, and their order, may be quite different, or they may vanish.", "The magnetic order is undecided, since the lowest states are too close to rank with confidence.", "The electrons with a U may settle in several states, and this is the lowest that a search found in this cell."]}, "run_times": {"this_property": ["r²SCAN+U single point with electric field gradients (12 atoms, 256 k-points, spin-polarised): 13 s on 16 vCPUs (AMD EPYC).", "r²SCAN+U single point (12 atoms, 256 k-points, spin-polarised): 43 s on 16 vCPUs (Intel Xeon).", "Together these used 15 vCPU-minutes."]}}